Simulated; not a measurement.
{"subject": "A step of wet etching: the Ge–O bond of Ge(OH)₃–OSiH₃, attacked in water by H₃O⁺ (hydrolysis), with 2 further water molecules", "context": "The cluster is a free molecule that stands for one site of SiGe's oxide, with no lattice to hold it. The etchant is met in acid baths. Clusters and etchants are crossed systematically, so this needn't be a workable etch, and one step's rate isn't a film's etch rate.", "cluster_smiles": "[OH][Ge:1]([OH])([OH])[O:2][SiH3]", "etchant_smiles": "[OH3+:3]", "numbered_atoms": "1 is the centre, 2 leaves it, and 3 or an atom like it attacks. Protons on N, O, S and halogens are free to move, so the names are of the starting forms.", "total_charge": 1, "method": {"search": "A learned potential (OrbMol-v2), with a correction for the solvent that we fitted to DFT, searched at random for the complexes, intermediates and saddles, with protons passing directly or by way of the other molecules. It kept only paths on which the named etchant breaks the named bond, though a water may bind the centre too, and which leave the cluster's other bonds whole. So an attack by another of the molecules, on another bond or on a capping group may be faster. Most of that search ran on a quicker network that we taught to copy the potential, which then refined the lowest. All structures are closed shells, so no path by way of radicals, or of the solid's own electrons and holes, was searched.", "structures_and_vibrations": "B3LYP-D4 in PySCF, in a C-PCM continuum of water with SMD's radii (but at least 2 Å for metals), then converged the lowest candidates, followed each saddle downhill to both its ends by relaxations in short steps, and gave the vibrations, by differences of its forces. Its basis is def2-SVP on H to F, and def2-TZVP on heavier atoms without the main groups' f functions, with diffuse functions on N, chalcogens and halogens. Every structure, vibration and energy here is from DFT or beyond. ", "energies": "Final energies are single points by PySCF, in the def2-TZVPD basis with density fitting, in SMD's continuum of water at 25 °C, with SMD18's radii for Br and I and at least 2 Å for each metal. Elements past Kr have def2's scalar-relativistic core potentials, and there is no other relativity, no spin–orbit coupling and no counterpoise correction. The second continuum is C-PCM, with 1.2 times the van der Waals radii (1.32 Å for H, and at least 2.4 Å for metals) and no surface tensions. The values in a vacuum are on the same structures. There most ions with two or more negative charges don't bind their last electrons, which only the basis holds in. CCSD(T) is a composite estimate of its basis limit in a vacuum, with ωB97M-V's solvation energy added: Hartree–Fock in quadruple zeta, MP2's correlation extrapolated from triple and quadruple zeta (both by PySCF), and Psi4's DLPNO-CCSD(T) less its local MP2 in triple zeta, with its normal cut-offs, but for a tight one on pairs and looser ones on triples. The bases are jun-cc-pV(n+d)Z for H, B to F and Al to Cl, cc-pwCVnZ for the d block, and aug-cc-pwCVnZ less its highest diffuse shell for the heavier p block, with core potentials from Cu on. The d block's outer cores and the heavier p block's d shells are correlated, and other cores are frozen. On 14 small reactions of ours, the local approximation was 0.014 eV (0.6% of their mean size) from canonical CCSD(T) on average, and at most 0.04 eV (3%), and bound every complex a little too weakly.", "charges_and_bond_orders": "Charges, Wiberg's bond orders (both in intrinsic atomic orbitals) and frontier levels are ωB97M-V's in SMD. Atoms are numbered by their lines in that point's own structure, and angles are in degrees.", "free_energies": "A free energy adds to each method's energy the zero-point and thermal terms of a rigid rotor and harmonic oscillator, with Grimme's free-rotor entropy for soft modes, at 1 mol/L. Each state is the lowest arrangement that was found for it, with no symmetry number or entropy of conformers, so values are for one bond. Changes of conformer and of hydrogen bonds, the moves of protons away from an intermediate's centre or within the reactants' and products' complexes, and a metal's uptake of water are all taken to be fast.", "barriers_and_rates": "The barrier is the largest rise in free energy along the path, from the separate reactants, their complex, or any intermediate that is reached before that rise's top. B3LYP-D4, with estimated thermal terms, judges which minima off the path are so reached. But where such a minimum seemed deep enough to raise the barrier, and its way in lay within about 30 kJ/mol of that top, ωB97M-V at 25 °C settles it for all methods. Every method's barrier is along the path that is lowest by ωB97M-V, which needn't be its own lowest. Rates are Eyring's, with no tunnelling or recrossing. The continuum is that of pure water at 25 °C at every temperature, which is a rough stand-in for a hot or concentrated bath, and its own entropy is counted in the energy. Bringing molecules together costs a gas's entropy here, so a barrier from the separate reactants probably grows too fast with temperature, by roughly 15 kJ/mol in 100 K, and these rates give no reliable activation energy."}, "known_errors": "These calculations missed their check against measurements, in every method. On 31 measured rates of molecules in water, ωB97M-V's barriers are 13 kJ/mol (17%) off on average, which is over a hundredfold in rate. It orders 49 of 53 clearly different pairs of molecules' rates rightly, but its differences are about as far off as the measured ones are large. Against 19 etch rates of Si, Ge and their compounds, each taken as one site's barrier, it's 27 kJ/mol (30%) off, and orders only 16 of 21 clear pairs rightly, so it doesn't predict selectivities. Its 22 activation energies are 30 kJ/mol (51%) too low on average. No molecule tested an oxidation, fluoride's attack on Si, or any bond of Si or Ge but Si–O, and nothing tested HfO₂, ZrO₂, a low-k film or any III–V compound but AlN. H₃O⁺ has to stay beside the bond, and one of its own few waters attacks, so its barrier is probably higher than in a bath. Water's own path also runs in such a bath, so a barrier above water's doesn't mean that this etchant slows the step. In our own tests, three new searches in place of the one, with an earlier and less thorough way of following them up, moved 102 barriers by 4 kJ/mol (6%) on average, 13 of them by over 10, and by at most 26. Converging and vibrating the structures again in a triple-zeta basis on every atom moved 21 smaller cases' barriers by 1.2 kJ/mol (1.4%) on average, and by at most 4. The forces leave out the grid's response. Adding it, on a finer grid, moved 34 structures' free energies by 0.3 kJ/mol on average (0.4% of a typical barrier), and by at most 3.", "separate_reactants": {"about": "The zero of every level is the cluster alone at 1 mol/L, and the etchant together with its waters at 1 mol/L, each in the continuum.", "cluster": {"centre": "Ge2", "centre's_charge": 1.8, "centre's_neighbours": [{"atoms": "Ge2–O5", "group": "O(Si), which leaves", "length_ang": 1.762, "bond_order": 0.74, "charge": -0.98, "hydrogen_bonds_accepted": 0}, {"atoms": "Ge2–O1", "group": "OH", "length_ang": 1.772, "bond_order": 0.78, "charge": -0.86, "hydrogen_bonds_accepted": 0, "angle_from_the_leaving_atom": 102}, {"atoms": "Ge2–O3", "group": "OH", "length_ang": 1.771, "bond_order": 0.78, "charge": -0.87, "hydrogen_bonds_accepted": 0, "angle_from_the_leaving_atom": 113}, {"atoms": "Ge2–O4", "group": "OH", "length_ang": 1.771, "bond_order": 0.78, "charge": -0.87, "hydrogen_bonds_accepted": 0, "angle_from_the_leaving_atom": 112}], "highest_filled_eV": -11.138, "lowest_empty_eV": 0.47, "imaginary_modes_counted_as_real_per_cm": ["2i"]}, "etchant_with_its_waters": {"molecules": "H₃O⁺ + 2 H₂O", "highest_filled_eV": -12.399}}, "mechanism": "associative: the centre takes a new group, and the bond breaks afterwards", "lowest_path_found": [{"point": "the reactants' complex", "molecules": "GeSiH₆O₄ + H₃O⁺ + 2 H₂O", "free_energy_at_25_C_kJ_per_mol": {"ωB97M-V": 24.9, "PBE0-D3(BJ)": 19.1, "r²SCAN-D4": 20.5, "LC-ωPBE-D3(BJ)": 26.8, "ωB97M-V in C-PCM": 30.1}, "energy_without_thermal_terms_by_ωB97M-V_kJ_per_mol": -38.8, "centre": "Ge2", "centre's_charge": 1.82, "centre's_neighbours": [{"atoms": "Ge2–O5", "group": "O(Si), which leaves", "length_ang": 1.77, "bond_order": 0.73, "charge": -0.96, "hydrogen_bonds_accepted": 1}, {"atoms": "Ge2–O1", "group": "OH", "length_ang": 1.779, "bond_order": 0.75, "charge": -0.81, "hydrogen_bonds_accepted": 1, "angle_from_the_leaving_atom": 110}, {"atoms": "Ge2–O3", "group": "OH", "length_ang": 1.771, "bond_order": 0.78, "charge": -0.82, "hydrogen_bonds_accepted": 1, "angle_from_the_leaving_atom": 111}, {"atoms": "Ge2–O4", "group": "OH", "length_ang": 1.765, "bond_order": 0.81, "charge": -0.85, "hydrogen_bonds_accepted": 0, "angle_from_the_leaving_atom": 104}], "imaginary_modes_counted_as_real_per_cm": ["7i"]}, {"point": "saddle 1", "what": "Between the two ends of its descents, Ge2–O8 forms and H18 moves from O9 to O7.", "unstable_mode_per_cm": "349i", "that_mode_mostly_changes": ["O9–H18", "O7–H18"], "free_energy_at_25_C_kJ_per_mol": {"ωB97M-V": 35.0, "PBE0-D3(BJ)": 35.0, "r²SCAN-D4": 29.9, "LC-ωPBE-D3(BJ)": 38.9, "ωB97M-V in C-PCM": 37.2}, "energy_without_thermal_terms_by_ωB97M-V_kJ_per_mol": -21.9, "note": "By ωB97M-V, with the thermal terms, it lies under a neighbouring minimum, and so is no barrier from that side.", "centre": "Ge2", "centre's_charge": 1.77, "centre's_neighbours": [{"atoms": "Ge2–O5", "group": "O(Si), which leaves", "length_ang": 1.798, "bond_order": 0.67, "charge": -0.96, "hydrogen_bonds_accepted": 1}, {"atoms": "Ge2–O1", "group": "OH", "length_ang": 1.789, "bond_order": 0.73, "charge": -0.82, "hydrogen_bonds_accepted": 1, "angle_from_the_leaving_atom": 100}, {"atoms": "Ge2–O3", "group": "OH", "length_ang": 1.771, "bond_order": 0.79, "charge": -0.85, "hydrogen_bonds_accepted": 0, "angle_from_the_leaving_atom": 100}, {"atoms": "Ge2–O4", "group": "OH", "length_ang": 1.77, "bond_order": 0.79, "charge": -0.86, "hydrogen_bonds_accepted": 0, "angle_from_the_leaving_atom": 100}, {"atoms": "Ge2–O8", "group": "OH₂", "length_ang": 2.577, "bond_order": 0.14, "charge": -0.74, "hydrogen_bonds_accepted": 0, "angle_from_the_leaving_atom": 180}], "other_changing_bonds": [{"atoms": "O7–H18", "length_ang": 1.178, "bond_order": 0.45}, {"atoms": "O9–H18", "length_ang": 1.241, "bond_order": 0.39}]}, {"point": "intermediate 1", "what": "an adduct", "molecules": "GeSiH₈O₅ + H₃O⁺ + H₂O", "free_energy_at_25_C_kJ_per_mol": {"ωB97M-V": 40.3, "PBE0-D3(BJ)": 42.0, "r²SCAN-D4": 34.4, "LC-ωPBE-D3(BJ)": 45.8, "ωB97M-V in C-PCM": 41.4}, "energy_without_thermal_terms_by_ωB97M-V_kJ_per_mol": -29.3, "centre": "Ge2", "centre's_charge": 1.76, "centre's_neighbours": [{"atoms": "Ge2–O5", "group": "O(Si), which leaves", "length_ang": 1.805, "bond_order": 0.67, "charge": -1.0, "hydrogen_bonds_accepted": 0}, {"atoms": "Ge2–O1", "group": "OH", "length_ang": 1.796, "bond_order": 0.72, "charge": -0.83, "hydrogen_bonds_accepted": 1, "angle_from_the_leaving_atom": 99}, {"atoms": "Ge2–O3", "group": "OH", "length_ang": 1.779, "bond_order": 0.78, "charge": -0.85, "hydrogen_bonds_accepted": 0, "angle_from_the_leaving_atom": 97}, {"atoms": "Ge2–O4", "group": "OH", "length_ang": 1.808, "bond_order": 0.69, "charge": -0.81, "hydrogen_bonds_accepted": 1, "angle_from_the_leaving_atom": 98}, {"atoms": "Ge2–O9", "group": "OH₂", "length_ang": 2.207, "bond_order": 0.27, "charge": -0.69, "hydrogen_bonds_accepted": 0, "angle_from_the_leaving_atom": 175}]}, {"point": "saddle 2", "what": "Between the two ends of its descents, H21 moves from O9 to O5.", "unstable_mode_per_cm": "493i", "that_mode_mostly_changes": ["O5–H21", "O9–H21"], "free_energy_at_25_C_kJ_per_mol": {"ωB97M-V": 55.5, "PBE0-D3(BJ)": 58.4, "r²SCAN-D4": 50.3, "LC-ωPBE-D3(BJ)": 61.6, "ωB97M-V in C-PCM": 51.1}, "energy_without_thermal_terms_by_ωB97M-V_kJ_per_mol": -8.1, "centre": "Ge2", "centre's_charge": 1.75, "centre's_neighbours": [{"atoms": "Ge2–O5", "group": "O(Si), which leaves", "length_ang": 1.907, "bond_order": 0.51, "charge": -0.89, "hydrogen_bonds_accepted": 1}, {"atoms": "Ge2–O1", "group": "OH", "length_ang": 1.786, "bond_order": 0.75, "charge": -0.85, "hydrogen_bonds_accepted": 1, "angle_from_the_leaving_atom": 91}, {"atoms": "Ge2–O3", "group": "OH", "length_ang": 1.78, "bond_order": 0.76, "charge": -0.86, "hydrogen_bonds_accepted": 0, "angle_from_the_leaving_atom": 90}, {"atoms": "Ge2–O4", "group": "OH", "length_ang": 1.781, "bond_order": 0.77, "charge": -0.86, "hydrogen_bonds_accepted": 0, "angle_from_the_leaving_atom": 92}, {"atoms": "Ge2–O8", "group": "OH₂", "length_ang": 2.118, "bond_order": 0.34, "charge": -0.69, "hydrogen_bonds_accepted": 0, "angle_from_the_leaving_atom": 176}], "other_changing_bonds": [{"atoms": "O5–H21", "length_ang": 1.235, "bond_order": 0.39}, {"atoms": "O9–H21", "length_ang": 1.185, "bond_order": 0.44}]}, {"point": "intermediate 2", "what": "an adduct", "molecules": "GeSiH₉O₅⁺ + 2 H₂O", "free_energy_at_25_C_kJ_per_mol": {"ωB97M-V": 42.5, "PBE0-D3(BJ)": 46.5, "r²SCAN-D4": 40.8, "LC-ωPBE-D3(BJ)": 48.3, "ωB97M-V in C-PCM": 39.5}, "energy_without_thermal_terms_by_ωB97M-V_kJ_per_mol": -16.5, "centre": "Ge2", "centre's_charge": 1.76, "centre's_neighbours": [{"atoms": "Ge2–O5", "group": "OH(Si), which leaves", "length_ang": 1.951, "bond_order": 0.45, "charge": -0.84, "hydrogen_bonds_accepted": 0}, {"atoms": "Ge2–O1", "group": "OH", "length_ang": 1.779, "bond_order": 0.77, "charge": -0.86, "hydrogen_bonds_accepted": 0, "angle_from_the_leaving_atom": 95}, {"atoms": "Ge2–O3", "group": "OH", "length_ang": 1.765, "bond_order": 0.8, "charge": -0.88, "hydrogen_bonds_accepted": 0, "angle_from_the_leaving_atom": 98}, {"atoms": "Ge2–O4", "group": "OH", "length_ang": 1.776, "bond_order": 0.76, "charge": -0.85, "hydrogen_bonds_accepted": 0, "angle_from_the_leaving_atom": 88}, {"atoms": "Ge2–O9", "group": "OH₂", "length_ang": 2.089, "bond_order": 0.34, "charge": -0.67, "hydrogen_bonds_accepted": 0, "angle_from_the_leaving_atom": 176}]}, {"point": "saddle 3", "what": "Between the two ends of its descents, Ge2–O5 breaks and H19 moves from O8 to O7.", "unstable_mode_per_cm": "403i", "that_mode_mostly_changes": ["O8–H19", "O7–H19"], "free_energy_at_25_C_kJ_per_mol": {"ωB97M-V": 50.1, "PBE0-D3(BJ)": 51.9, "r²SCAN-D4": 47.0, "LC-ωPBE-D3(BJ)": 54.8, "ωB97M-V in C-PCM": 48.0}, "energy_without_thermal_terms_by_ωB97M-V_kJ_per_mol": -8.4, "centre": "Ge2", "centre's_charge": 1.76, "centre's_neighbours": [{"atoms": "Ge2–O5", "group": "OH(Si), which leaves", "length_ang": 2.293, "bond_order": 0.22, "charge": -0.83, "hydrogen_bonds_accepted": 0}, {"atoms": "Ge2–O1", "group": "OH", "length_ang": 1.772, "bond_order": 0.79, "charge": -0.86, "hydrogen_bonds_accepted": 0, "angle_from_the_leaving_atom": 85}, {"atoms": "Ge2–O3", "group": "OH", "length_ang": 1.776, "bond_order": 0.78, "charge": -0.86, "hydrogen_bonds_accepted": 0, "angle_from_the_leaving_atom": 85}, {"atoms": "Ge2–O4", "group": "OH", "length_ang": 1.772, "bond_order": 0.77, "charge": -0.86, "hydrogen_bonds_accepted": 0, "angle_from_the_leaving_atom": 80}, {"atoms": "Ge2–O8", "group": "OH", "length_ang": 1.87, "bond_order": 0.57, "charge": -0.75, "hydrogen_bonds_accepted": 1, "angle_from_the_leaving_atom": 177}], "other_changing_bonds": [{"atoms": "O7–H19", "length_ang": 1.176, "bond_order": 0.45}, {"atoms": "O8–H19", "length_ang": 1.239, "bond_order": 0.39}]}, {"point": "the products' complex", "molecules": "GeH₄O₄ + SiH₄O + H₃O⁺ + H₂O", "energy_without_thermal_terms_by_ωB97M-V_kJ_per_mol": -26.9, "centre": "Ge2", "centre's_charge": 1.82, "centre's_neighbours": [{"atoms": "Ge2–O5", "group": "OH(Si), which leaves", "length_ang": 3.832, "bond_order": 0, "charge": -0.87, "hydrogen_bonds_accepted": 1}, {"atoms": "Ge2–O1", "group": "OH", "length_ang": 1.765, "bond_order": 0.81, "charge": -0.85, "hydrogen_bonds_accepted": 0}, {"atoms": "Ge2–O3", "group": "OH", "length_ang": 1.775, "bond_order": 0.76, "charge": -0.83, "hydrogen_bonds_accepted": 1}, {"atoms": "Ge2–O4", "group": "OH", "length_ang": 1.78, "bond_order": 0.75, "charge": -0.82, "hydrogen_bonds_accepted": 1}, {"atoms": "Ge2–O8", "group": "OH", "length_ang": 1.779, "bond_order": 0.75, "charge": -0.82, "hydrogen_bonds_accepted": 1}]}], "barrier": {"range_over_the_methods_kJ_per_mol": 11.3, "that_range_as_percent_of_ωB97M-V's_barrier": 20, "by_ωB97M-V_it_runs": "from the separate reactants to saddle 2", "its_parts_by_ωB97M-V_kJ_per_mol": {"energy_in_a_vacuum": -66.2, "the_continuum": 58.2, "zero_point_energy": 6.7, "thermal_enthalpy": -3.3, "minus_T_times_entropy": 60.2}, "the_same_rise_by_the_structures'_B3LYP-D4_kJ_per_mol": 55.9}, "rates": [{"celsius": 25, "barrier_by_ωB97M-V_kJ_per_mol": 55.5, "log10_of_the_rate_per_second_with_1_mol_per_L_of_etchant": {"ωB97M-V": 3.1, "PBE0-D3(BJ)": 2.6, "r²SCAN-D4": 4.0, "LC-ωPBE-D3(BJ)": 2.0, "ωB97M-V in C-PCM": 3.8}, "log10_of_the_dilute_rate_constant_from_the_separate_reactants_by_ωB97M-V_L_per_mol_s": 3.1}, {"celsius": 80, "barrier_by_ωB97M-V_kJ_per_mol": 66.4, "log10_of_the_rate_per_second_with_1_mol_per_L_of_etchant": {"ωB97M-V": 3.0, "PBE0-D3(BJ)": 2.6, "r²SCAN-D4": 3.8, "LC-ωPBE-D3(BJ)": 2.1, "ωB97M-V in C-PCM": 3.7}}, {"celsius": 160, "barrier_by_ωB97M-V_kJ_per_mol": 82.0, "log10_of_the_rate_per_second_with_1_mol_per_L_of_etchant": {"ωB97M-V": 3.1, "PBE0-D3(BJ)": 2.7, "r²SCAN-D4": 3.7, "LC-ωPBE-D3(BJ)": 2.3, "ωB97M-V in C-PCM": 3.6}}], "another_path": {"mechanism": "associative: the centre takes a new group, and the bond breaks afterwards", "points": ["the reactants' complex", "saddle 1", "intermediate 1", "saddle 2", "intermediate 2", {"point": "saddle 4", "what": "Between the two ends of its descents, H17 moves from O7 to O9.", "unstable_mode_per_cm": "534i", "that_mode_mostly_changes": ["O9–H17", "O7–H17"], "free_energy_at_25_C_kJ_per_mol": {"ωB97M-V": 52.5, "PBE0-D3(BJ)": 53.8, "r²SCAN-D4": 47.8, "LC-ωPBE-D3(BJ)": 56.4, "ωB97M-V in C-PCM": 51.5}, "energy_without_thermal_terms_by_ωB97M-V_kJ_per_mol": -7.2, "note": "By ωB97M-V, with the thermal terms, it lies under a neighbouring minimum, and so is no barrier from that side.", "centre": "Ge2", "centre's_charge": 1.76, "centre's_neighbours": [{"atoms": "Ge2–O5", "group": "OH(Si), which leaves", "length_ang": 2.111, "bond_order": 0.31, "charge": -0.81, "hydrogen_bonds_accepted": 0}, {"atoms": "Ge2–O1", "group": "OH", "length_ang": 1.777, "bond_order": 0.78, "charge": -0.86, "hydrogen_bonds_accepted": 0, "angle_from_the_leaving_atom": 84}, {"atoms": "Ge2–O3", "group": "OH", "length_ang": 1.79, "bond_order": 0.73, "charge": -0.83, "hydrogen_bonds_accepted": 1, "angle_from_the_leaving_atom": 88}, {"atoms": "Ge2–O4", "group": "OH", "length_ang": 1.778, "bond_order": 0.76, "charge": -0.85, "hydrogen_bonds_accepted": 0, "angle_from_the_leaving_atom": 81}, {"atoms": "Ge2–O7", "group": "OH₂", "length_ang": 1.9, "bond_order": 0.54, "charge": -0.74, "hydrogen_bonds_accepted": 0, "angle_from_the_leaving_atom": 176}], "other_changing_bonds": [{"atoms": "O7–H17", "length_ang": 1.194, "bond_order": 0.43}, {"atoms": "O9–H17", "length_ang": 1.222, "bond_order": 0.4}]}, {"point": "intermediate 3", "what": "an adduct", "molecules": "GeSiH₈O₅ + H₃O⁺ + H₂O", "free_energy_at_25_C_kJ_per_mol": {"ωB97M-V": 54.7, "PBE0-D3(BJ)": 56.4, "r²SCAN-D4": 50.8, "LC-ωPBE-D3(BJ)": 59.6, "ωB97M-V in C-PCM": 53.8}, "energy_without_thermal_terms_by_ωB97M-V_kJ_per_mol": -9.1, "centre": "Ge2", "centre's_charge": 1.76, "centre's_neighbours": [{"atoms": "Ge2–O5", "group": "OH(Si), which leaves", "length_ang": 2.212, "bond_order": 0.25, "charge": -0.82, "hydrogen_bonds_accepted": 0}, {"atoms": "Ge2–O1", "group": "OH", "length_ang": 1.782, "bond_order": 0.77, "charge": -0.86, "hydrogen_bonds_accepted": 0, "angle_from_the_leaving_atom": 81}, {"atoms": "Ge2–O3", "group": "OH", "length_ang": 1.795, "bond_order": 0.72, "charge": -0.83, "hydrogen_bonds_accepted": 1, "angle_from_the_leaving_atom": 85}, {"atoms": "Ge2–O4", "group": "OH", "length_ang": 1.781, "bond_order": 0.75, "charge": -0.85, "hydrogen_bonds_accepted": 0, "angle_from_the_leaving_atom": 79}, {"atoms": "Ge2–O7", "group": "OH", "length_ang": 1.847, "bond_order": 0.63, "charge": -0.81, "hydrogen_bonds_accepted": 1, "angle_from_the_leaving_atom": 176}]}, {"point": "saddle 5", "what": "Between the two ends of its descents, Ge2–O5 breaks.", "unstable_mode_per_cm": "48i", "that_mode_mostly_changes": ["Ge2–O5"], "free_energy_at_25_C_kJ_per_mol": {"ωB97M-V": 59.6, "PBE0-D3(BJ)": 61.4, "r²SCAN-D4": 57.1, "LC-ωPBE-D3(BJ)": 65.4, "ωB97M-V in C-PCM": 66.9}, "energy_without_thermal_terms_by_ωB97M-V_kJ_per_mol": -0.9, "centre": "Ge2", "centre's_charge": 1.8, "centre's_neighbours": [{"atoms": "Ge2–O5", "group": "OH(Si), which leaves", "length_ang": 2.841, "bond_order": 0.07, "charge": -0.88, "hydrogen_bonds_accepted": 0}, {"atoms": "Ge2–O1", "group": "OH", "length_ang": 1.771, "bond_order": 0.79, "charge": -0.85, "hydrogen_bonds_accepted": 0, "angle_from_the_leaving_atom": 71}, {"atoms": "Ge2–O3", "group": "OH", "length_ang": 1.781, "bond_order": 0.78, "charge": -0.87, "hydrogen_bonds_accepted": 0, "angle_from_the_leaving_atom": 176}, {"atoms": "Ge2–O4", "group": "OH", "length_ang": 1.795, "bond_order": 0.71, "charge": -0.8, "hydrogen_bonds_accepted": 1, "angle_from_the_leaving_atom": 74}, {"atoms": "Ge2–O7", "group": "OH", "length_ang": 1.779, "bond_order": 0.75, "charge": -0.83, "hydrogen_bonds_accepted": 1, "angle_from_the_leaving_atom": 72}]}, "the products' complex"], "barrier_at_25_C_kJ_per_mol": {"ωB97M-V": 59.6, "PBE0-D3(BJ)": 61.4, "r²SCAN-D4": 57.1, "LC-ωPBE-D3(BJ)": 65.4, "ωB97M-V in C-PCM": 66.9}}, "net_reaction": {"about": "That bond's reaction with the neutral reagent, between separate molecules in the continuum with no explicit water, each at 1 mol/L but for water, which is pure. Against eight measured equilibria, ωB97M-V's net reactions are 28 kJ/mol (109%) too favourable for the four in which HF replaces a borate's OH, and 6 (47%) off on average for the rest.", "smiles": "O + [OH][Ge]([OH])([OH])[O][SiH3] >> O[SiH3] + [OH][Ge]([OH])([OH])[OH]", "free_energy_at_25_C_kJ_per_mol": {"ωB97M-V": 0.3, "PBE0-D3(BJ)": 0.3, "r²SCAN-D4": -0.8, "LC-ωPBE-D3(BJ)": 1.9, "CCSD(T)": 1.5, "ωB97M-V in C-PCM": 1.9}, "energy_without_thermal_terms_by_ωB97M-V_kJ_per_mol": 11.6}, "starts_in_the_search": 9742, "series": ["Ge–OSiH₃, with OH or F on the centre, in which what changes is the number of F groups on the centre", "Ge(OH)₃–OSiH₃ with each etchant"], "structures_ang": {"the separate cluster": ["O 1.865 -1.162 -1.121", "Ge 0.266 -0.451 -0.840", "O -0.191 0.815 -1.991", "O -1.086 -1.580 -1.021", "O 0.420 0.152 0.808", "Si -0.483 0.978 1.921", "H 1.944 -1.561 -2.004", "H 0.478 1.516 -2.065", "H -0.996 -2.368 -0.460", "H -0.630 2.396 1.510", "H 0.240 0.899 3.210", "H -1.827 0.366 2.054"], "the reactants' complex": ["O -1.014 1.057 -1.241", "Ge -0.168 1.297 0.305", "O -1.313 0.560 1.437", "O 0.275 2.969 0.656", "O 1.374 0.427 0.291", "Si 2.947 0.832 0.682", "O -1.441 -1.550 -1.548", "O 0.925 -2.150 -0.816", "O -2.670 -1.721 0.666", "H -0.592 1.520 -1.985", "H -1.017 0.590 2.362", "H -0.489 3.567 0.725", "H 3.432 1.905 -0.216", "H 3.740 -0.401 0.492", "H 3.017 1.285 2.091", "H -0.486 -1.871 -1.314", "H -2.007 -1.697 -0.689", "H -1.348 -0.553 -1.604", "H 1.552 -2.313 -1.539", "H 1.190 -1.288 -0.427", "H -3.626 -1.564 0.615", "H -2.283 -0.902 1.055"], "saddle 1": ["O 0.251 -0.227 1.511", "Ge 0.670 0.631 -0.001", "O 0.841 2.391 0.104", "O 1.684 -0.267 -1.141", "O -0.908 0.527 -0.856", "Si -1.947 1.698 -1.428", "O -1.612 -2.021 -1.109", "O 2.930 0.800 1.228", "O -0.907 -2.599 1.126", "H 1.007 -0.254 2.122", "H 1.706 2.672 0.442", "H 2.616 -0.299 -0.872", "H -3.078 0.970 -2.045", "H -1.268 2.540 -2.441", "H -2.431 2.547 -0.315", "H -1.061 -2.471 -1.773", "H -1.362 -1.050 -1.131", "H -1.295 -2.371 -0.030", "H 2.925 1.285 2.069", "H 3.381 -0.037 1.426", "H -0.472 -1.739 1.397", "H -1.670 -2.728 1.716"], "intermediate 1": ["O 0.087 0.727 1.399", "Ge 0.707 0.003 -0.123", "O 2.209 0.620 -0.851", "O -0.533 -0.746 -1.204", "O 1.398 -1.520 0.557", "Si 2.877 -2.237 0.559", "O -2.605 1.011 1.462", "O -2.974 -0.143 -0.692", "O -0.302 1.801 -0.909", "H 0.392 0.201 2.158", "H 2.100 1.474 -1.299", "H -0.419 -1.712 -1.217", "H 3.338 -2.531 -0.822", "H 3.893 -1.382 1.225", "H 2.752 -3.511 1.308", "H -1.612 0.982 1.516", "H -2.845 1.951 1.442", "H -2.875 0.400 0.238", "H -2.018 -0.398 -0.964", "H -3.323 0.464 -1.369", "H 0.018 2.641 -0.539", "H -0.266 1.905 -1.875"], "saddle 2": ["O 0.551 -0.906 -0.778", "Ge -0.025 0.141 0.549", "O 1.097 1.176 1.466", "O -1.738 0.068 1.029", "O -0.353 1.565 -0.677", "Si -0.550 3.197 -0.343", "O 0.486 -3.504 0.264", "O 0.478 -1.419 1.890", "O -0.142 0.570 -2.857", "H 0.561 -1.865 -0.562", "H 1.480 0.717 2.230", "H -1.920 -0.627 1.681", "H -1.334 3.759 -1.466", "H -1.281 3.334 0.935", "H 0.766 3.868 -0.260", "H 0.226 -0.258 -2.454", "H 1.246 -4.108 0.246", "H -0.298 -4.060 0.131", "H 0.438 -2.325 1.474", "H 0.014 -1.459 2.743", "H -0.269 1.173 -1.845", "H 0.568 0.964 -3.395"], "intermediate 2": ["O -0.428 0.933 2.080", "Ge 0.698 0.030 1.039", "O 1.493 0.874 -0.293", "O 1.235 -1.591 1.527", "O -0.708 -0.836 0.002", "Si -0.908 -2.487 -0.329", "O 0.047 1.568 -2.563", "O -2.126 0.753 -1.214", "O 2.246 0.824 2.197", "H -1.349 0.672 1.912", "H 0.928 1.017 -1.088", "H 2.093 -1.598 1.980", "H -2.061 -2.538 -1.254", "H 0.309 -3.011 -0.981", "H -1.208 -3.209 0.922", "H 0.222 1.074 -3.381", "H -1.438 1.185 -1.785", "H 0.209 2.499 -2.786", "H -2.470 1.447 -0.628", "H -1.377 -0.135 -0.508", "H 2.477 1.747 1.990", "H 2.115 0.784 3.161"], "saddle 3": ["O -0.312 -2.131 -1.840", "Ge 0.230 -0.925 -0.660", "O 1.898 -0.316 -0.658", "O -1.054 0.056 0.067", "O -0.121 0.588 -2.347", "Si -1.159 1.917 -2.215", "O 1.087 -1.256 2.860", "O 0.613 -2.174 0.678", "O -0.326 0.954 2.602", "H -0.669 -1.716 -2.642", "H 1.990 0.463 -1.229", "H -0.812 0.385 0.965", "H -0.733 2.761 -1.082", "H -1.017 2.662 -3.489", "H -2.548 1.448 -2.054", "H 0.368 0.463 -3.178", "H 2.038 -1.073 2.953", "H 0.612 -0.369 2.860", "H 0.878 -1.729 1.804", "H -0.059 -2.872 0.761", "H 0.148 1.803 2.607", "H -1.053 1.061 3.238"], "the products' complex": ["O 0.510 0.098 3.748", "Ge 0.459 0.198 1.986", "O 1.068 1.804 1.538", "O 1.479 -0.988 1.135", "O -1.211 -0.590 -1.372", "Si -2.375 -1.471 -2.173", "O 1.808 2.034 -1.111", "O -1.133 -0.181 1.289", "O 1.355 -0.431 -1.455", "H 0.094 -0.711 4.094", "H 0.667 2.533 2.042", "H 2.367 -1.080 1.522", "H -1.913 -1.563 -3.574", "H -2.507 -2.825 -1.581", "H -3.683 -0.776 -2.101", "H 1.525 2.106 -0.168", "H 1.549 0.594 -1.402", "H 1.208 2.613 -1.609", "H -1.857 0.351 1.663", "H -1.286 -0.435 -0.393", "H 0.344 -0.521 -1.554", "H 1.532 -0.761 -0.523"], "saddle 4": ["O 0.991 1.669 -1.997", "Ge 0.287 0.570 -0.792", "O -1.013 1.203 0.264", "O 1.138 -0.902 -0.275", "O 1.693 1.447 0.516", "Si 2.671 0.673 1.683", "O -0.912 -0.341 -1.951", "O -2.536 -0.853 1.338", "O -2.262 -2.074 -0.948", "H 0.568 1.562 -2.865", "H -0.668 1.798 0.950", "H 0.729 -1.714 -0.615", "H 3.278 1.777 2.457", "H 3.707 -0.128 1.007", "H 1.787 -0.152 2.525", "H 1.827 2.400 0.370", "H -1.572 -1.218 -1.482", "H -1.497 0.240 -2.465", "H -1.991 -0.075 1.072", "H -2.068 -1.249 2.090", "H -2.398 -1.728 -0.005", "H -1.759 -2.903 -0.877"], "intermediate 3": ["O 0.995 1.722 -1.975", "Ge 0.259 0.541 -0.863", "O -0.985 1.162 0.272", "O 1.181 -0.890 -0.341", "O 1.699 1.469 0.535", "Si 2.650 0.711 1.717", "O -0.895 -0.350 -1.997", "O -2.486 -0.868 1.309", "O -2.363 -2.059 -0.885", "H 0.606 1.647 -2.863", "H -0.596 1.740 0.948", "H 0.824 -1.705 -0.731", "H 3.219 1.800 2.542", "H 3.729 -0.070 1.081", "H 1.751 -0.147 2.511", "H 1.890 2.397 0.317", "H -1.745 -1.387 -1.404", "H -1.453 0.244 -2.526", "H -1.932 -0.084 1.059", "H -2.010 -1.309 2.031", "H -2.437 -1.650 0.088", "H -1.900 -2.914 -0.826"], "saddle 5": ["O 1.131 0.620 -2.248", "Ge 0.503 1.400 -0.788", "O 0.502 3.171 -0.971", "O -1.182 0.848 -0.512", "O 0.662 -1.401 -0.343", "Si -0.022 -2.470 -1.419", "O 1.477 1.144 0.679", "O -1.813 -0.457 1.599", "O 0.484 -0.575 2.529", "H 1.547 1.273 -2.837", "H 0.115 3.468 -1.812", "H -1.823 1.552 -0.713", "H 0.910 -2.625 -2.557", "H -0.237 -3.777 -0.750", "H -1.319 -1.953 -1.915", "H 0.585 -1.593 0.605", "H 1.845 1.985 1.001", "H -0.878 -0.513 2.102", "H -1.621 0.079 0.744", "H -2.433 0.060 2.144", "H 0.936 0.128 1.996", "H 0.630 -0.365 3.465"]}, "run_times": ["search by a learned potential (OrbMol-v2) plus a model of solvation, 3 runs (10 to 22 atoms): 72 to 1,204 s each on 16 vCPUs (AMD EPYC).", "convergence of saddles, with the descents to their ends, by B3LYP-D4 in C-PCM water, in PySCF, 5 runs (22 atoms): 205 to 697 s each on 8 vCPUs (AMD EPYC).", "relaxation of the lowest candidates by B3LYP-D4 in C-PCM water, in PySCF, 5 runs (22 atoms): 277 to 746 s each on 8 vCPUs (AMD EPYC, Intel Xeon).", "vibrations by B3LYP-D4 in C-PCM water, in PySCF, 10 runs (22 atoms): 410 to 799 s each on 16 vCPUs (AMD EPYC).", "relaxation of the lowest candidates by B3LYP-D4 in C-PCM water, in PySCF, 5 runs (3 to 12 atoms): 17 to 307 s each on 4 vCPUs (AMD EPYC, Intel Xeon).", "vibrations by B3LYP-D4 in C-PCM water, in PySCF, 5 runs (3 to 12 atoms): 7 to 275 s each on 4 vCPUs (AMD EPYC).", "search by a learned potential (OrbMol-v2) plus a model of solvation, 3 runs (3 to 9 atoms): 10 to 198 s each on 4 vCPUs (AMD EPYC, Intel Xeon).", "def2-TZVPD single points in PySCF, in four functionals in SMD water, and in ωB97M-V also in C-PCM and a vacuum, 15 runs (3 to 22 atoms): 18 to 813 s each on 4 vCPUs (AMD EPYC, Intel Xeon)."]}